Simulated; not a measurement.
{"formula": "GaAlN2", "space_group": "Pmc2_1", "property": "point defect", "of": {"defect": "N on Ga's site"}, "method": {"name": "HSE06 supercell at one k-point, with the atoms held where r²SCAN left them after a search in PBEsol, and corrected for its size", "program": "VASP 6.6.1, with our DFT code for the band gap and the permittivities, and pydefect 0.10.1 for the correction", "known_error": "This sort of defect wasn't checked systematically, but donors' levels deeper than 0.1 eV were 0.3 eV from measured ones on average, and anion vacancies' 0.5 eV."}, "notes": ["Charges from +2 to −2 were calculated, in a supercell of 64 atoms whose images lie 9.8 Å apart. There, at one mean-value k-point, away from Γ, VASP relaxed 16 defect structures with PBEsol, and then, with r²SCAN, the best at each charge that the defect held. A relaxation stops, often at its first step in the second functional, once it is predicted to gain under 4 meV more in the first or 8 meV in the second, and that gain is counted. One that runs out of steps may have up to 50 meV left. The size correction (after Kumagai and Oba) uses a static permittivity of 8.6 to 9.7 by axis.", "Only the nearest neighbours are listed, so longer bonds may be left out.", "The remaining notes are on the crystal's structure and ground state.", "The gap in r²SCAN is typically 20 to 30% too narrow, by our tests."], "caution": "Some of these results are doubtful; see the notes after them.", "structure": {"cell": {"a": 3.145, "b": 5.438, "c": 5.093}, "sites": [["Ga", "2a", 0, 0.1683, 0], ["Al", "2b", 0.5, 0.3342, 0.4995], ["N", "2a", 0, 0.1734, 0.385], ["N", "2b", 0.5, 0.3404, 0.8712]], "relaxed_in": "r²SCAN", "starting_structure": "an ordered model of a disordered alloy, made by putting other elements into a structure from the Materials Project or the Crystallography Open Database and relaxing it with the learned potential PET-OMat"}, "values": {"host_band_gap_eV": 4.38, "stable_charges": null, "transition_levels": [{"charges": "+2/+1", "above_valence_band_eV": 1.04, "below_conduction_band_eV": 3.34}, {"charges": "+1/0", "above_valence_band_eV": 2.11, "below_conduction_band_eV": 2.26}, {"charges": "0/-1", "above_valence_band_eV": null, "below_conduction_band_eV": null}, {"charges": "-1/-2", "above_valence_band_eV": null, "below_conduction_band_eV": null}]}, "ground_state": {"method": "r²SCAN", "program": "our DFT code", "energy_above_hull_meV_per_atom": 3, "magnetic_order": "none"}, "notes_on_the_results": {"notes": ["VASP then ran HSE06 on five of the defect's structures and on the perfect cell, with the atoms held. Those are the states that were stable in r²SCAN or might become so, and the hybrid hasn't tested any other charge. The valence-band top is the perfect cell's highest level, moved by r²SCAN's step from its k-point to the true top, and the gap of 4.4 eV is HSE06's by our DFT code.", "The study in r²SCAN has these doubts. A separate search, for the crystal's doping limits, found this defect lower, with a formation energy at the valence-band top of 18.85 eV at a charge of −3. So which charges are stable isn't settled, nor is any level or energy that this undercuts. The hybrid ran only on its structures, so a level beside a charge of −1, −2 and −3 isn't settled here either.", "As the Fermi level rises through the gap, the defect's charge seems to go from +2 to +1, then 0, then −1, then −2. (+2/+1) lies 1.04 eV above the valence-band top and 3.34 eV below the conduction-band bottom. (+1/0) lies 2.11 eV above the valence-band top and 2.26 eV below the conduction-band bottom. (0/−1) isn't settled, and came out 2.43 eV above the valence-band top and 1.94 eV below the conduction-band bottom. (−1/−2) isn't settled, and came out 3.68 eV above the valence-band top and 0.70 eV below the conduction-band bottom.", "Counting from the valence-band top, the study from r²SCAN's energies, in the same gap, has (+2/+1) at 0.92 eV; (+1/0) at 2.22 eV; (0/−1) at 2.33 eV; (−1/−2) at 3.68 eV. Not all of that study's levels are settled.", "At a charge of +2, it has 4 N at 1.55 to 1.58 Å, where Ga had 4 N at 1.95 Å. At a charge of +1, with one unpaired electron and 78% of the atoms' spin on two N, it has 3 N at 1.49 Å, where Ga had 4 N at 1.95 Å (of which 1 N is now 2.45 Å away), and lies 0.4 Å off the site. At a charge of 0, it has 3 N at 1.55 Å, where Ga had 4 N at 1.95 Å (of which 1 N is now 2.76 Å away), and lies 0.3 Å off the site. At a charge of −1, with one unpaired electron and 68% of the atoms' spin on one N, it has 2 N at 1.47 Å, where Ga had 4 N at 1.95 Å (of which 2 N are now 2.63 to 3.06 Å away), and lies 1.0 Å off the site. At a charge of −2, it has 2 N at 1.58 Å, where Ga had 4 N at 1.95 Å (of which 2 N are now 2.74 to 3.10 Å away), and lies 1.0 Å off the site.", "HSE06 often makes so wide a gap too narrow, by a few tenths of an eV or, in the widest, by over 2 eV, so levels may lie further from one edge or both than is given, and one just inside the true gap may be missed."]}, "run_times": {"this_property": ["Our DFT code, r²SCAN single point (8 atoms, 108 k-points): 5 s on 4 vCPUs (AMD EPYC).", "Our DFT code, HSE06 single point (8 atoms, 72 k-points): 9 s on 16 vCPUs (AMD EPYC).", "Our DFT code, r²SCAN single point with band energies (8 atoms, 250 k-points, bands at 4 k-points): 7 s on 4 vCPUs (AMD EPYC).", "Our DFT code, r²SCAN DFPT Γ-point phonons, permittivity and Born charges with their ground state (8 atoms, 108 k-points, further k-points of its own for the field's response): 10 s on 16 vCPUs (AMD EPYC).", "pydefect, finite-size charge corrections, 19 runs: 2 to 4 s each on 4 vCPUs (AMD EPYC), summing to 44 s.", "Its runs, timed or not, include those on the perfect crystal, and the semilocal search for the defect's structures."]}}